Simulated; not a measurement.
{"formula": "Sr2GeS4", "space_group": "Ama2", "property": "dielectric response", "method": {"name": "r²SCAN perturbation theory for the field, and r²SCAN+rVV10 finite displacements for the vibrations, at 0 K", "program": "dft", "known_error": "In our tests against measurements, in r²SCAN, electronic permittivities of main-group and closed-shell compounds were typically 4% too high (65 crystals), and static ones under 20 were 4% off (85, mostly measured at room temperature)."}, "notes": ["The indices and the reflectance, at normal incidence, hold well below the gap and above the vibrations, and the polarisability is by Clausius and Mossotti's relation. A single permittivity is a mean over directions, and the single index and the reflectance follow from the mean electronic permittivity. The principal indices are listed lowest first, and the birefringence is their spread.", "Tensors have x along a and y in the plane of a and b, and a Born tensor is that of the atom at its site's listed position, with a row for each direction of the field. An element's sites are numbered in the structure's order.", "The listed frequencies are harmonic, at Γ and transverse, with each degenerate set given once. Stability away from Γ wasn't calculated.", "The static permittivity is for a cell that keeps its shape, so it leaves out any part from a piezoelectric strain.", "The remaining notes are on the crystal's structure and ground state.", "The gap in r²SCAN+rVV10 is typically 20 to 30% too narrow, by our tests."], "structure": {"cell": {"a": 9.811, "b": 10.161, "c": 7.133}, "sites": [["Sr", "4a", 0, 0, 0], ["Sr", "4b", 0.25, 0.188, 0.4507], ["Ge", "4b", 0.25, 0.2759, 0.9655], ["S", "4b", 0.25, 0.0816, 0.8195], ["S", "4b", 0.25, 0.4284, 0.7412], ["S", "8c", 0.0642, 0.2823, 0.1432]], "relaxed_in": "r²SCAN+rVV10", "starting_structure": "a calculated one from the Open Quantum Materials Database"}, "values": {"static_permittivity": 10.3, "electronic_permittivity": 4.67, "ionic_permittivity": 5.65, "refractive_index": 2.16, "principal_refractive_indices": [2.128, 2.161, 2.194], "birefringence": 0.066, "reflectance_below_the_gap": 0.135, "electronic_polarisability_Å3_per_formula_unit": 23.4, "static_permittivity_tensor": [[10.5, 0, 0], [0, 10.6, 0], [0, 0, 9.87]], "electronic_permittivity_tensor": [[4.67, 0, 0], [0, 4.53, 0], [0, 0, 4.82]], "born_charges_e": [{"site": "Sr1", "mean": 2.48, "tensor": [[2.72, 0.36, 0], [0.2, 2.54, 0], [0, 0, 2.19]]}, {"site": "Sr2", "mean": 2.52, "tensor": [[2.26, 0, 0], [0, 2.24, 0.21], [0, -0.12, 3.05]]}, {"site": "Ge", "mean": 2.76, "tensor": [[2.73, 0, 0], [0, 2.65, -0.1], [0, -0.24, 2.91]]}, {"site": "S1", "mean": -2.03, "tensor": [[-1.81, 0, 0], [0, -2.15, 0.06], [0, 0.04, -2.15]]}, {"site": "S2", "mean": -1.93, "tensor": [[-1.57, 0, 0], [0, -2.22, 0.3], [0, 0.28, -1.99]]}, {"site": "S3", "mean": -1.9, "tensor": [[-2.17, -0.04, 0.19], [0, -1.53, -0.18], [0.16, -0.11, -2.0]]}], "infrared_active_frequencies_cm-1": [63, 71, 76, 81, 90, 97, 106, 112, 131, 149, 149, 151, 165, 180, 181, 183, 205, 206, 208, 224, 231, 260, 280, 285, 354, 355, 363, 369, 383, 389, 390], "permittivity_that_each_adds": [0.9, 0.17, 0.0, 0.23, 0.78, 0.02, 0.16, 0.5, 0.29, 0.36, 0.05, 0.01, 0.0, 0.03, 0.0, 0.01, 0.13, 0.35, 0.01, 0.3, 0.07, 0.42, 0.33, 0.09, 0.0, 0.02, 0.02, 0.12, 0.16, 0.11, 0.02], "other_optical_frequencies_cm-1": [48, 65, 113, 159, 167, 213, 256, 397], "highest_polar_longitudinal_frequency_cm-1": 410}, "ground_state": {"method": "r²SCAN+rVV10", "program": "dft", "energy_above_hull_meV_per_atom": 0, "magnetic_order": "none"}, "notes_on_the_results": {"notes": ["Of the 5.65 that the ions add to the mean permittivity, 0.90 comes from the vibration at 63 cm⁻¹ (kinetic energy 75% Sr and 18% S), 0.78 from that at 90 cm⁻¹ (63% Sr, 22% S and 14% Ge) and 0.50 from that at 112 cm⁻¹ (81% Sr and 12% S). The polar vibrations' mean frequency, weighted by what each adds and taken over inverse squares, is 104 cm⁻¹.", "The lowest optical vibration's kinetic energy is 83% Sr and 16% S, and the highest one's 64% S and 35% Ge."]}, "run_times": {"this_property": ["r²SCAN+rVV10 finite-difference Γ-point phonons with their ground state (14 atoms, 32 k-points): 82 s on 16 vCPUs (Intel Xeon).", "r²SCAN DFPT permittivity and Born charges with their ground state (14 atoms, 32 k-points, further k-points of its own for the field's response): 24 s on 16 vCPUs (Intel Xeon).", "Together these used 28 vCPU-minutes."]}}